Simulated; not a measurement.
{"formula": "Hf3SiO8", "space_group": "I-42m", "property": "point defect", "of": {"defect": "Si vacancy"}, "method": {"name": "r²SCAN supercell at one k-point, searched from several starting structures in PBEsol, corrected for its size, and set against HSE06's band edges", "program": "VASP 6.6.1, with our DFT code for the band edges and the permittivity, and pydefect 0.10.1 for the correction", "known_error": "This sort of defect wasn't checked systematically, but donors' levels deeper than 0.1 eV were 0.4 eV from measured ones on average, and anion vacancies' 0.6 eV; formation energies were 0.5 eV off for Schottky and Frenkel pairs, nearly all in halides, and a like calculation of neutral oxygen vacancies was 0.8 eV off."}, "notes": ["Charges from +4 to −4 were calculated, in a supercell of 96 atoms whose images lie 9.9 Å apart. There, at one mean-value k-point, away from Γ, VASP relaxed 64 defect structures with PBEsol, and then, with r²SCAN, the best at each charge that the defect held. A relaxation stops, often at its first step in the second functional, once it is predicted to gain under 4 meV more in the first or 8 meV in the second, and that gain is counted. One that runs out of steps may have up to 50 meV left. The size correction (after Kumagai and Oba) uses a static permittivity of 15 to 22 by axis.", "Each charge's spin was chosen at a k-point that splits degenerate levels, and in PBEsol unless another came close there, so a higher one may be the true one.", "The remaining notes are on the crystal's structure and ground state.", "The gap in r²SCAN is typically 20 to 30% too narrow, by our tests."], "caution": "Some of these results are doubtful; see the notes after them.", "structure": {"cell": {"a": 4.934, "c": 10.405}, "sites": [["Hf", "2a", 0, 0, 0], ["Hf", "4d", 0, 0.5, 0.25], ["Si", "2b", 0, 0, 0.5], ["O", "8i", 0.19, 0.19, 0.1614], ["O", "8i", 0.2026, 0.2026, 0.4162]], "relaxed_in": "r²SCAN", "starting_structure": "an ordered model of a disordered alloy, made by putting other elements into a structure from the Materials Project or the Crystallography Open Database and relaxing it with the learned potential PET-OMat"}, "values": {"stable_charges": null, "transition_levels": null, "formation_energy_with_fermi_level_at_valence_band_top_eV": null, "formation_energy_with_fermi_level_in_mid_gap_eV": null}, "ground_state": {"method": "r²SCAN", "program": "our DFT code", "energy_above_hull_meV_per_atom": 58, "magnetic_order": "none"}, "notes_on_the_results": {"notes": ["The band edges are HSE06's, by our DFT code, 6.3 eV apart. Aligned by the mean electrostatic potential, HSE06's valence-band top lies 0.74 eV below r²SCAN's, and its conduction-band bottom 0.46 eV above r²SCAN's, whose gap is 5.11 eV with the supercell's settings. These values leave out spin–orbit coupling, which hardly changes the ground state's gap. Unless it is said below, a deep level stays put while those edges move, so its depth changes by that edge's shift.", "The defect's levels aren't settled, since at a charge of +1 a run didn't finish or didn't settle.", "The study goes on without counting those runs of the defect, so none of the numbers below is settled. That leaves no calculated state at a charge of +1, though one there may be stable. It may lie far lower, so any formation energy below may be far too high, and any charge beyond those that were calculated is a guess. As the Fermi level rises through the gap, the defect's charge goes from +2 to 0, then −2, then −4. (+2/0) isn't settled: at a charge of +1, a state that holds its electron may be missing. Whatever that state's energy, the charges +2 and 0 cross 1.61 eV above the valence-band top and 4.71 eV below the conduction-band bottom. The charge of 0 may not be stable at all, since the state at a charge of +1 may lie lower. (0/−2) lies 2.05 eV above the valence-band top and 4.27 eV below the conduction-band bottom. It takes more than one electron at once, but there the charge −1 lies 0.01 eV higher, so near that a negative U isn't shown. (−2/−4) lies 2.15 eV above the valence-band top and 4.16 eV below the conduction-band bottom. It takes more than one electron at once (negative U), and there the charge −3 lies 0.13 eV higher with its hole self-trapped (and its self-interaction taken out).", "At a charge of −4, its 4 nearest O (at first 1.66 Å away) move about 0.35 Å outwards. At a charge of −2, its 4 nearest O (at first 1.66 Å away) move by 0.1 to 0.3 Å outwards, and two O have formed a bond of 1.47 Å. At a charge of 0, its 4 nearest O (at first 1.66 Å away) move about 0.1 Å outwards, and 4 atoms have between them formed 2 O–O bonds of 1.46 Å. At a charge of +2, with two unpaired electrons and 87% of the atoms' spin on four O, its 4 nearest O (at first 1.66 Å away) move by under 0.05 Å on average, and 4 atoms have between them formed 2 O–O bonds of 1.34 Å.", "Formation energy, not settled: 1.35 eV with the Fermi level in mid-gap (2.37 eV at the valence-band top and −11.28 eV at the conduction-band bottom), under the conditions of growth that favour the defect most, with a chemical potential, counted from the element at 0 K, of −7.10 eV for Si, in equilibrium with O₂ gas at 1000 K and 1 bar, solid HfO₂ from the Materials Project and solid HfSiO₄ from the Materials Project. Under the conditions that favour it least, it costs 7.10 eV more. Where the energy is below zero, the defect would form until it had moved the Fermi level. These energies put the crystal 58 meV per atom above its competing phases of other formulas, so it is taken as level with them, which narrows the chemical potentials' range or fixes them.", "At a charge of 0 the defect can capture an electron from the conduction-band bottom, which frees 4.26 eV. Its luminescence isn't settled, since its levels aren't, so these numbers are only for information. The atoms then move, by 11.7 amu^½ Å in mass-weighted distance, and give 3.91 eV to phonons, so the emission peaks at 0.35 eV. Of that relaxation, 0.34 eV is the correction for the cell's size, mostly for the ions' polarisation beyond it. The motion and its forces are only those within the cell. By the forces that set off that motion, the phonons' mean energy is 36 meV, and so the Huang–Rhys factor is 109. That makes the band 0.88 eV wide at half its height in the cold, and 1.14 eV at 300 K. The two states' parabolas cross 0.01 eV up, which is the classical barrier to capture without light. Any error in HSE06's gap passes into these energies. This capture is at the level (0/−1), 2.06 eV above the valence-band top and 4.26 eV below the conduction-band bottom. That isn't among the levels above, since the state at a charge of −1 misses being stable by 0.01 eV where it comes nearest. In that state, with one unpaired electron and 88% of the atoms' spin on two O, its 4 nearest O (at first 1.66 Å away) move by up to 0.4 Å outwards, and two O have formed a bond of 1.34 Å.", "At a charge of −1 at least one starting structure didn't settle, or rearranged the whole cell, and is left out. At a charge of −2 or above, the vacancy's holes can bond the anions around it in many ways. So further starting structures brought those anions together, or moved one towards the empty site. The most promising new structures, if any, were also relaxed in r²SCAN, and count where it finds them clearly lower. A still lower one isn't ruled out."]}, "run_times": {"this_property": ["Our DFT code, HSE06 single point with band energies (12 atoms, 75 k-points, bands at 5 k-points): 48 s on 16 vCPUs (AMD EPYC).", "Our DFT code, r²SCAN single point with band energies (12 atoms, 147 k-points, bands at 4 k-points): 10 s on 4 vCPUs (AMD EPYC).", "Our DFT code, r²SCAN DFPT Γ-point phonons, permittivity and Born charges with their ground state (12 atoms, 75 k-points, further k-points of its own for the field's response): 17 s on 16 vCPUs (AMD EPYC).", "pydefect, finite-size charge corrections, 62 runs: 2 to 4 s each on 4 vCPUs, summing to 2.7 min.", "Its runs, timed or not, include those on the perfect crystal, and any on an element, but not those behind its hull of competing phases."]}}